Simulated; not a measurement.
{"formula": "ScVB3", "space_group": "Cmcm", "property": "plasma frequency and Fermi velocity", "method": {"name": "r²SCAN", "program": "The DFT code and BoltzTraP2 26.3.1", "known_error": "In our tests on 28 metals, its plasma frequencies missed the measured ones by 13% in the median and were mostly too high, most of all in the magnets Fe and FeSn, at 1.7 and 2.6 times the measured."}, "notes": ["BoltzTraP2 interpolated the bands from 371 irreducible k-points. The sums over the Fermi surface are at 300 K, without spin–orbit coupling. The plasma frequency is Drude's, unscreened. All electrons are taken to have one mean free path λ, which isn't calculated. Correlations that make electrons heavier are left out."], "values": {"plasma_frequency_eV": 3.95, "rms_fermi_velocity_1e5_m_per_s": 3.94, "resistivity_times_mean_free_path_1e-16_ohm_m2": 13.5, "lowest_plasma_frequency_eV": 3.11, "highest_plasma_frequency_eV": 5.08, "resistivity_times_mean_free_path_along_best_axis_1e-16_ohm_m2": 8.03, "resistivity_times_mean_free_path_along_worst_axis_1e-16_ohm_m2": 22.7}, "structure": {"cell": {"a": 3.307, "b": 18.938, "c": 3.053}, "sites": [["Sc", "4c", 0, 0.0736, 0.25], ["V", "4c", 0, 0.7933, 0.25], ["B", "4c", 0, 0.3784, 0.25], ["B", "4c", 0, 0.4766, 0.25], ["B", "4c", 0, 0.6722, 0.25]], "relaxed_in": "r²SCAN", "starting_structure": "a calculated one from the Alexandria database"}, "ground_state": {"method": "r²SCAN", "program": "dft", "energy_above_hull_meV_per_atom": 102, "magnetic_order": "none"}, "notes_on_the_results": {"notes": ["The plasma frequency is 5.08 eV along c, 3.36 along a and 3.11 along b, with a root mean square of 3.95. On their own k-mesh, these sums have 0.37 states per eV and atom at the Fermi level.", "The resistivity times λ is 8.03 × 10⁻¹⁶ Ω m² along c, 18.6 along a and 22.7 along b, with a harmonic mean of 13.5."]}, "run_times": {"this_property": ["r²SCAN single point with band energies, 3 runs (10 atoms, 528 k-points): from 6 s (bands at 146 k-points) to 11 s (bands at 320 k-points) on 16 vCPUs (AMD EPYC), summing to 23 s.", "BoltzTraP2, band interpolation and Boltzmann transport, 2 runs (10 atoms, 5 bands): 3 s (146 irreducible k-points) and 4 s (371 irreducible k-points) on 4 vCPUs (Intel Xeon).", "Together these used 6.6 vCPU-minutes."]}}